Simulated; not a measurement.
{"formula": "NpIClF", "space_group": "R3m", "property": "magnetic ground state among collinear orders", "method": {"name": "r²SCAN+rVV10", "program": "dft", "known_error": "On compounds of Ce, Yb and the actinides in our tests, it told rightly whether a magnet has a net moment or is an antiferromagnet in 29 of 41, and gave moments to 30 of 43 that have no magnetic order."}, "notes": ["The moments are spins alone, and a site's is that within a sphere whose radius is about 0.4 of its atom's shortest bond.", "The values with spin–orbit coupling rest on a further run, with no atom moved and the spins started along c. All the others leave it out. A small change in an actinide's spin doesn't show that the coupling matters little.", "A partly filled 5f shell has several states in r²SCAN, and a calculation can end in one that is up to 0.1 eV per atom above the lowest, with another gap and another ranking of the magnetic orders.", "The moments on neptunium are the spins alone, without the orbital moment, which opposes the spin and is usually as large or larger. The real moments on neptunium, and their order, may be quite different, or they may vanish.", "r²SCAN puts the filled 5f levels of neptunium too high and the empty ones too low, so the real gap may be much wider than r²SCAN's, as it was by 1.5 to 2 eV in our tests of three dioxides.", "With spin–orbit coupling a gap in r²SCAN+rVV10 is usually too narrow, so it needn't be nearer the real one than the gap without."], "caution": "Some of these results are doubtful; see the notes after them.", "values": {"magnetic_order": "ferromagnetic", "kind_of_order_is_decided_in_this_method": false, "net_moment_μB_per_formula_unit": 4.0, "magnetisation_T": 0.44, "site_moments_μB": {"Np": 3.5}, "with_spin_orbit": {"sizes_of_spin_moments_μB": {"Np": 3.38}, "net_spin_moment_μB_per_formula_unit": 3.88}, "without_it_on_the_same_k_points": {"sizes_of_spin_moments_μB": {"Np": 3.5}, "net_spin_moment_μB_per_formula_unit": 4.0}, "list_of_orders": [{"order": "parallel spins", "energy_meV_per_magnetic_atom": 0}, {"order": "spins opposed in none of the Np–Np pairs at 4.17 Å, none at 7.22 Å and all at 7.46 Å", "energy_meV_per_magnetic_atom": 0.0}, {"order": "spins opposed in 1/3 of the Np–Np pairs at 4.17 Å, 2/3 at 7.22 Å and 1/6 at 7.46 Å", "energy_meV_per_magnetic_atom": 2.6}, {"order": "spins opposed in 2/3 of the Np–Np pairs at 4.17 Å, 1/3 at 7.22 Å and 1/3 at 7.46 Å", "energy_meV_per_magnetic_atom": 4.2}]}, "structure": {"cell": {"a": 4.17, "c": 21.192}, "sites": [["Np", "3a", 0, 0, 0], ["I", "3a", 0, 0, 0.4389], ["Cl", "3a", 0, 0, 0.254], ["F", "3a", 0, 0, 0.667]], "relaxed_in": "r²SCAN+rVV10", "starting_structure": "a calculated one from the Alexandria database"}, "ground_state": {"method": "r²SCAN+rVV10", "program": "dft", "energy_above_hull_meV_per_atom": 0}, "notes_on_the_results": {"notes": ["By their coarse meshes of k-points, the list's energies can be several meV off.", "The magnetic order is undecided, since the lowest states are too close to rank with confidence. One of them has opposed spins and no net moment, and the values are for another.", "This is the lowest state found from ten collinear starts. The list's distances and energies, per Np, are from rougher runs with fewer k-points, on the structure relaxed from parallel spins. With the full k-points, and relaxed only where that promised a gain, the best other state lies within 0.1 meV per Np of it. The list leaves out further states, from +4.4 up."]}}